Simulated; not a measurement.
{"formula": "AgAlTeS", "space_group": "I2_12_12_1", "property": "piezoelectric response", "method": {"name": "r²SCAN+rVV10, from the Berry phases and stresses of strained cells, the Born charges and the vibrations at Γ, at 0 K, with the response to a field in r²SCAN", "program": "dft", "known_error": "In our tests of r²SCAN on three crystals like wurtzite, d₃₃ was 2 to 20% from the measured one, and a soft crystal's coefficients, or those whose electrons' and atoms' parts largely cancel, can be much further off."}, "notes": ["The values leave out spin–orbit coupling.", "The remaining notes are on the crystal's structure and ground state.", "r²SCAN+rVV10 puts Cu's and Ag's filled d levels too high, so such a compound's gap is typically 0.6 to 1.1 eV too narrow, and can close."], "caution": "Some of these results are doubtful; see the notes after them.", "values": {"largest_longitudinal_e_C_per_m2": null, "largest_longitudinal_d_pC_per_N": null, "largest_shear_d_pC_per_N": null, "size_of_hydrostatic_d_pC_per_N": null, "largest_longitudinal_g_mV_m_per_N": null, "largest_thickness_coupling_k2_percent": null, "largest_shear_thickness_coupling_k2_percent": null, "largest_clamped_film_e31f_C_per_m2": null, "largest_harvesting_figure_GPa": null, "e_C_per_m2": null, "d_pC_per_N": null}, "structure": {"cell": {"a": 5.844, "b": 6.264, "c": 11.018}, "sites": [["Ag", "4c", 0, 0.25, 0.0933], ["Al", "4c", 0, 0.25, 0.6125], ["Te", "4a", 0.2596, 0, 0.25], ["S", "4b", 0.25, 0.5547, 0]], "relaxed_in": "r²SCAN+rVV10", "starting_structure": "a calculated one from the Open Quantum Materials Database"}, "ground_state": {"method": "r²SCAN+rVV10", "program": "dft", "energy_above_hull_meV_per_atom": 66, "magnetic_order": "none"}, "notes_on_the_results": {"notes": ["No reliable coefficients were found. The lowest vibration at Γ has a frequency of 12i cm⁻¹, which is within its error of zero, so the calculation can't tell whether the crystal would distort. That vibration's kinetic energy is 74% Ag and 18% Te."]}, "run_times": {"this_property": ["r²SCAN+rVV10 finite-difference Γ-point phonons with their ground state (8 atoms, 75 k-points): 42 s on 16 vCPUs (AMD EPYC).", "r²SCAN DFPT permittivity and Born charges with their ground state (8 atoms, 75 k-points, further k-points of its own for the field's response): 28 s on 16 vCPUs (AMD EPYC).", "Together these used 19 vCPU-minutes."]}}